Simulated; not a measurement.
{"formula": "Ge3N4", "space_group": "P6_3/m", "property": "point defect", "of": {"defect": "N vacancy", "site": ["N", "6h", 0.3306, 0.3028, 0.25]}, "method": {"name": "HSE06 supercell at one k-point, with the atoms held where r²SCAN left them after a search in PBEsol, and corrected for its size", "program": "VASP 6.6.1, with our DFT code for the band gap and the permittivities, and pydefect 0.10.1 for the correction", "known_error": "Seven anion vacancies' levels were 0.5 eV from measured ones on average."}, "notes": ["The remaining notes are on the crystal's structure and ground state.", "The gap in r²SCAN is typically 20 to 30% too narrow, by our tests."], "caution": "Some of these results are doubtful; see the notes after them.", "structure": {"cell": {"a": 8.044, "c": 3.08}, "sites": [["Ge", "6h", 0.1714, 0.4063, 0.25], ["N", "2c", "1/3", "2/3", 0.25], ["N", "6h", 0.3306, 0.3028, 0.25]], "relaxed_in": "r²SCAN", "starting_structure": "a calculated one from the Materials Project"}, "values": {"host_band_gap_eV": 3.7, "stable_charges": [1, -1, -2], "further_charges_may_be_stable": true, "transition_levels": [{"charges": "+1/-1", "above_valence_band_eV": 2.42, "below_conduction_band_eV": 1.28}, {"charges": "-1/-2", "above_valence_band_eV": 3.64, "below_conduction_band_eV": 0.06}]}, "ground_state": {"method": "r²SCAN", "program": "our DFT code", "energy_above_hull_meV_per_atom": 0, "magnetic_order": "none"}, "notes_on_the_results": {"notes": ["Charges from +3 to −3 were calculated, in a supercell of 84 atoms whose images lie 10.1 Å apart. There, at one mean-value k-point, away from Γ, VASP relaxed 19 defect structures with PBEsol, and then, with r²SCAN, the best at each charge that the defect held. A relaxation stops, often at its first step in the second functional, once it is predicted to gain under 4 meV more in the first or 8 meV in the second, and that gain is counted. One that runs out of steps may have up to 50 meV left. The size correction (after Kumagai and Oba) uses a static permittivity of 9.2 to 9.4 by axis. Of two sites it is on the one that is lowest at a charge of +3, by 0.43 eV in PBEsol. Its other charges were started only there, and on another site its levels may differ.", "VASP then ran HSE06 on five of the defect's structures and on the perfect cell, with the atoms held. Those are the states that were stable in r²SCAN or might become so, and the hybrid hasn't tested any other charge. The valence-band top is the perfect cell's highest level, moved by r²SCAN's step from its k-point to the true top, and the gap of 3.7 eV is HSE06's by our DFT code.", "As the Fermi level rises through the gap, the defect's charge goes from +1 to −1, then −2. (+1/−1) lies 2.42 eV above the valence-band top and 1.28 eV below the conduction-band bottom. It takes more than one electron at once, but there the charge 0 lies 0.04 eV higher, so near that a negative U isn't shown. (−1/−2) lies 3.64 eV above the valence-band top and 0.06 eV below the conduction-band bottom.", "Counting from the valence-band top, the study from r²SCAN's energies, in the same gap, has (+1/0) at 2.33 eV; (0/−1) at 2.38 eV; (−1/−2) at 3.53 eV.", "At a charge of +1, its 3 nearest Ge (at first 1.84 Å away) move by up to 0.8 Å outwards and 0.2 Å inwards. At a charge of −1, its 3 nearest Ge (at first 1.84 Å away) move by 0.1 to 0.4 Å inwards. At a charge of −2, with one unpaired electron and 31% of the atoms' spin on one Ge, its 3 nearest Ge (at first 1.84 Å away) move about 0.2 Å inwards.", "That near the conduction-band bottom, and at so high a charge, (−1/−2) may not lie in the gap at all, given the error of the correction for the cell's size.", "HSE06 often makes so wide a gap too narrow, by a few tenths of an eV or, in the widest, by over 2 eV, so levels may lie further from one edge or both than is given, and one just inside the true gap may be missed."]}, "run_times": {"this_property": ["Our DFT code, r²SCAN single point (14 atoms, 72 k-points): 7 s on 4 vCPUs (AMD EPYC).", "Our DFT code, HSE06 single point (14 atoms, 72 k-points): 19 s on 16 vCPUs (AMD EPYC).", "Our DFT code, r²SCAN single point with band energies (14 atoms, 160 k-points, bands at 4 k-points): 11 s on 4 vCPUs (AMD EPYC).", "Our DFT code, r²SCAN DFPT Γ-point phonons, permittivity and Born charges with their ground state (14 atoms, 144 k-points, further k-points of its own for the field's response): 40 s on 16 vCPUs (AMD EPYC).", "pydefect, finite-size charge corrections, 24 runs: 2 to 3 s each on 4 vCPUs (AMD EPYC), summing to 55 s.", "Its runs, timed or not, include those on the perfect crystal, and the semilocal search for the defect's structures."]}}